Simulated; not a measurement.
{"formula": "DyNi3Al9", "space_group": "R32", "property": "electric field gradients and quadrupole couplings", "method": {"name": "r²SCAN", "program": "our DFT code", "known_error": "In our tests on 74 crystals, 83 quadrupole couplings of various elements lay typically 10% from the measured ones, and within 25% four times in five, though small ones can be far off."}, "notes": ["The gradients are for atoms at rest. Vzz is the tensor's principal value of largest size. A coupling is the size of eQVzz/h, for the isotope's tabulated quadrupole moment Q (Stone, IAEA, INDC(NDS)-0833, 2021). A site's number counts its element's sites in the structure's order.", "The gradient at Ni is less sure than the known error says. In our repeats of gradients over 0.3 × 10²¹ V/m² that passed our other checks, our DFT code's and VASP's sizes differed by over a quarter at 17 of 48 sites of Ni and 12 of 44 of Ir, against 4% of all others.", "In our tests on five metals of lanthanides with 4f in the core, each relaxed in both codes, our DFT code's and VASP's gradients at atoms other than the lanthanide and Pt differed by up to a quarter, and small ones and their asymmetries by more.", "Any hyperfine field from the 4f moments of Dy is left out.", "The remaining notes are on the crystal's structure and ground state.", "Dy is calculated as trivalent, with its 4f electrons held in the core, so their moment and levels are left out. Its PAW file is pslibrary's, regenerated with an added f projector that was set by agreement with VASP."], "caution": "Some of these results are doubtful; see the notes after them.", "values": {"sites": {"Dy": {"Vzz_1e21_V_per_m2": null}, "Ni": {"Vzz_1e21_V_per_m2": 0.77, "asymmetry": 0.35, "isotope": "61Ni", "quadrupole_coupling_size_MHz": 3.01, "highest_NQR_line_MHz": 1.54}, "Al1": {"Vzz_1e21_V_per_m2": 0.22, "asymmetry": 0.0, "Vzz_axis": "along c (towards a neighbouring Al)", "isotope": "27Al", "quadrupole_coupling_size_MHz": 0.792, "highest_NQR_line_MHz": 0.238}, "Al2": {"Vzz_1e21_V_per_m2": 0.01}, "Al3": {"Vzz_1e21_V_per_m2": 1.26, "asymmetry": 0.0, "Vzz_axis": "along c (towards a neighbouring Al)", "isotope": "27Al", "quadrupole_coupling_size_MHz": 4.46, "highest_NQR_line_MHz": 1.34}, "Al4": {"Vzz_1e21_V_per_m2": -5.46, "asymmetry": 0.01, "Vzz_axis": "along c (towards a neighbouring Ni)", "isotope": "27Al", "quadrupole_coupling_size_MHz": 19.3, "highest_NQR_line_MHz": 5.8}, "Al5": {"Vzz_1e21_V_per_m2": 1.75, "asymmetry": 0.27, "Vzz_axis": "at right angles to c", "isotope": "27Al", "quadrupole_coupling_size_MHz": 6.2, "highest_NQR_line_MHz": 1.83}, "Al6": {"Vzz_1e21_V_per_m2": 3.54, "asymmetry": 0.1, "Vzz_axis": "along c", "isotope": "27Al", "quadrupole_coupling_size_MHz": 12.5, "highest_NQR_line_MHz": 3.76}}}, "structure": {"cell": {"a": 7.242, "c": 27.237}, "sites": [["Dy", "6c", 0, 0, 0.1668], ["Ni", "18f", 0, 0.3398, 0.4181], ["Al", "6c", 0, 0, 0.052], ["Al", "6c", 0, 0, 0.2817], ["Al", "6c", 0, 0, 0.3871], ["Al", "9d", 0.3342, 0, 0], ["Al", "9e", 0.2084, 0, 0.5], ["Al", "18f", 0, 0.6705, 0.5677]], "relaxed_in": "r²SCAN", "starting_structure": "a calculated one from the Open Quantum Materials Database"}, "ground_state": {"method": "r²SCAN", "program": "our DFT code", "energy_above_hull_meV_per_atom": 0, "magnetic_order_without_4f_moments": "none"}, "notes_on_the_results": {"notes": ["In 10²¹ V/m², Vzz comes out as −0.61 (asymmetry 0.00) at Dy. That isn't given as a value, since the 4f electrons are frozen as a round shell, which leaves out their own gradient.", "At Al2, a coarser mesh of k-points changes the gradient by 74%.", "By Löwdin's projections, Al4's p orbital along the axis of Vzz holds 0.88 electrons, and the two across it 0.59 each on average; Al5's p orbital along the axis of Vzz holds 0.69 electrons, and the two across it 0.79 each on average; Al6's p orbital along the axis of Vzz holds 0.62 electrons, and the two across it 0.82 each on average. These counts move charge from anions to cations, so they compare only between sites with like neighbours, and to about 0.03 electron. In our tests such counts followed large changes of a gradient, but not always those of about 10%.", "At Ni, a coarser mesh of k-points may change the gradient by up to a quarter, or by 0.04 × 10²¹ V/m² where it is small.", "At Al2 the asymmetry comes out as 0.00, with Vzz along c, and 27Al's coupling and highest NQR line as 0.03 and 0.009 MHz. Only Vzz is given as a value, and it shows only that the gradient is near zero, since in a metal so small a one may be mostly the k-mesh's noise."]}, "run_times": {"this_property": ["Our DFT code, r²SCAN single point with electric field gradients, 2 runs (26 atoms): 15 s (245 k-points) and 15 s (196 k-points) on 16 vCPUs (AMD EPYC).", "Our DFT code, r²SCAN single point (26 atoms, 245 k-points): 28 s on 16 vCPUs (AMD EPYC).", "Together these used 15 vCPU-minutes."]}}